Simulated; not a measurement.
{"formula": "BaSiO3", "space_group": "P2_12_12_1", "property": "core-level binding energy in X-ray photoemission", "of": {"line": "Ba 3d5/2"}, "method": {"name": "HSE06 without the valence electrons' spin–orbit coupling, with a core electron taken out of one atom in a supercell of 80 atoms, and the valence electrons relaxed (ΔSCF)", "program": "dft", "known_error": "In our tests without moments, this calculation in HSE06 put 15 measured lines of elements past Ti too low by 0.4 to 2.8 eV, and in our runs it put the 3d lines of Ba and Cs about 5 eV below estimates that add r²SCAN's shift to the metal's measured line, so only differences between one element's crystals should be set against measurements."}, "notes": ["The hole leaves the supercell charged. The DFT code adds 0.66 eV for its periodic images, with the electrons' permittivity of 2.8 that it gives in r²SCAN.", "Counted from the valence band's top, an energy tells as much of that top as of the atom's charge, and a spectrum that is counted from the Fermi level would lie higher.", "The energies are the calculation's own, with no measured line to set their scale. In the supercell, the DFT code's search for a lower state of the electrons was off. Satellites, vibrations and surfaces are left out.", "The remaining notes are on the crystal's structure and ground state.", "A real form can lie above another if it is made at high pressure or temperature. DFT can also misrank two forms, as r²SCAN puts rutile above anatase, and hcp Co above bcc.", "The gap in r²SCAN is typically 20 to 30% too narrow, by our tests."], "structure": {"cell": {"a": 4.589, "b": 5.618, "c": 12.475}, "sites": [["Ba", "4a", 0.229, 0.1867, 0.1426], ["Si", "4a", 0.1759, 0.8004, 0.9266], ["O", "4a", 0.1771, 0.2794, 0.5434], ["O", "4a", 0.2408, 0.0762, 0.904], ["O", "4a", 0.2436, 0.6141, 0.8329]], "relaxed_in": "r²SCAN", "starting_structure": "a calculated one from the Materials Project"}, "values": {"binding_energy_from_the_valence_band_top_eV": 773.3, "counted_from": "the valence band's top"}, "ground_state": {"method": "r²SCAN", "program": "dft", "energy_above_hull_meV_per_atom": 15, "magnetic_order": "none"}, "notes_on_the_results": {"notes": ["The same calculation in plain r²SCAN gives 776.96 eV. Part of that difference is the core's own, and alike in all of the element's crystals.", "The remaining notes are on the crystal's structure and ground state.", "The crystal lies 15 meV per atom above another structure of this formula, one from the Materials Project in space group C2/c."]}, "run_times": {"this_property": ["HSE06 single point (20 atoms, 16 k-points): 22 s on 16 vCPUs (AMD EPYC).", "r²SCAN DFPT permittivity and Born charges with their ground state (20 atoms, 32 k-points, further k-points of its own for the field's response): 21 s on 16 vCPUs (Intel Xeon).", "pydefect, image-charge correction: 2 s on 4 vCPUs (AMD EPYC).", "HSE06 ΔSCF core-level binding energy from a ground state and a spin-polarised core-hole run (80 atoms, 4 k-points): 29 min on 32 vCPUs (AMD EPYC).", "r²SCAN single point (20 atoms, 16 k-points): 10 s on 4 vCPUs (AMD EPYC).", "r²SCAN ΔSCF core-level binding energy from a ground state and a spin-polarised core-hole run (80 atoms, 4 k-points): 65 s on 16 vCPUs (AMD EPYC).", "Together these used 16 vCPU-hours."]}}